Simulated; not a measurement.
{"formula": "Ba2PaAmO6", "space_group": "R-3m", "property": "band gap", "method": {"name": "HSE06, without phonons or spin–orbit coupling", "program": "our DFT code", "known_error": "We have no test on such magnets, and in our tests on four magnetic dioxides of actinides HSE06 missed the measured gap by 0.3 eV on average."}, "notes": ["Whether the gap is direct is judged in the zone of the magnetic cell, which is twice as large as the crystal's primitive cell and folds its bands.", "With americium this gap may depend on the code: in our one test, of its diiodide, VASP's was 0.4 eV narrower than our DFT code's.", "HSE06 with spin–orbit coupling isn't set up here for magnets.", "Spin–orbit coupling, which is left out, splits a partly filled f shell, and may change this gap markedly.", "The remaining notes are on the crystal's structure and ground state.", "Nearly all the compounds of Am from which the hull is built are copies of like elements' compounds, so a missing competing phase is likelier than usual.", "Few compounds of Pa have been made, so a missing competing phase is likelier than usual.", "A partly filled 5f shell has several states in r²SCAN, and a calculation can end in one that is up to 0.1 eV per atom above the lowest, with another gap and another ranking of the magnetic orders. An order of the 5f electrons can distort a crystal far more here than it really does: in our tests it strained a cubic one by 3.5%. In our tests against measurement, r²SCAN bound trivalent americium too weakly, by about 0.8 eV for each Am atom, and tetravalent by 0.4. So it can make americium divalent where it really isn't.", "The ground state's moments on americium are the spins alone, without the orbital moments that spin–orbit coupling brings. In trivalent americium, the usual kind, the orbital moment cancels the spin, so americium may really have no moment.", "r²SCAN puts the filled 5f levels of americium too high and the empty ones too low, so the real gap may be much wider than r²SCAN's, as it was by 1.5 to 2 eV in our tests of three dioxides.", "The ground state's two gaps alone don't show whether spin–orbit coupling has inverted the bands.", "r²SCAN can choose the wrong magnetic order, or give one to a crystal that really has none."], "values": {"band_gap_eV": 3.07, "gap_type": "indirect", "least_direct_gap_eV": 3.26, "band_gap_with_spin_orbit_eV": null}, "structure": {"cell": {"a": 6.344, "c": 15.379}, "sites": [["Ba", "6c", 0, 0, 0.2401], ["Pa", "3a", 0, 0, 0], ["Am", "3b", 0, 0, 0.5], ["O", "18h", 0.1572, 0.8428, 0.0853]], "relaxed_in": "r²SCAN", "starting_structure": "a guess, made by putting other elements into another crystal's structure, with its cell estimated from like compounds, by learned potentials and a fit to DFT's volumes"}, "ground_state": {"method": "r²SCAN", "program": "our DFT code", "energy_above_hull_meV_per_atom": 29, "band_gap_eV": 0.69, "band_gap_with_spin_orbit_eV": 0.44, "magnetic_order": "antiferromagnetic"}, "notes_on_the_results": {"notes": ["The remaining notes are on the crystal's structure and ground state.", "The crystal's relaxation began in space group Fm-3m with 10 atoms in the primitive cell, and didn't keep that symmetry."]}, "run_times": {"this_property": ["Our DFT code, HSE06 single point with band energies, 2 runs (20 atoms, 25 k-points, bands at 4 k-points, spin-polarised): 2.7 to 5.4 min each on 16 vCPUs.", "Our DFT code, PBEsol+U single point, 2 runs (20 atoms, 16 k-points, spin-polarised): 24 to 35 s each on 4 vCPUs (Intel Xeon).", "Our DFT code, PBEsol+U search for the lowest filling of the orbitals (20 atoms, 16 k-points, spin-polarised, light settings): 75 s on 4 vCPUs (Intel Xeon).", "Together these used 2.3 vCPU-hours."]}}